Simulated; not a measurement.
{"formula": "CeAc2CoO6", "space_group": "P2_1/c", "property": "orbital make-up of the electronic states", "method": {"name": "r²SCAN+U (U = 1 eV on Ce and 2.3 eV on Co), with Löwdin's projections of the states", "program": "dft", "known_error": "We haven't tested it with a U on an f shell, and without a U another choice of orbitals often changes a share by 10 to 60% of itself, and typically moves a centre by 0.1 eV, or by 0.3 for an early metal's d and 0.7 for a metal's p."}, "notes": ["The DFT code projects the states on free atoms' orbitals, made orthogonal by Löwdin's method, and our own script averages over energy, so counts and shares are approximate.", "A shell's centre is the mean energy of the middle 80% of its filled states, over all its element's atoms, and its marks are the means around their 10% and 90% points. Its count includes its share of the bonds, so a formally empty shell has one too.", "What a shell has below the lowest energy that is counted, as in the 2s bands of N, O and F, is left out, so its count can be short.", "Energies are from the valence-band top, and states are counted down to −12 eV. A shell may have gaps between its marks, so its centre is a mean and needn't be a level. Weight in a distant band can pull a mark far out, and the centre too.", "The U lowers the filled states of the shell that it acts on and raises the empty ones, so these figures depend on its size.", "The shares of the highest filled and the lowest empty state are means over any states that are degenerate with them. Those within 0.3 eV can differ, since a flatter band nearby can outweigh that state.", "The rest of the states lies in shells that aren't named, such as most elements' outer s, or in no orbital, as between the atoms. Most metals' empty p shells aren't projected on, so their neighbours' counts and shares take in part of that weight.", "The d shells of Ce and Ac are wide enough to take in part of the neighbours' states, so their weight in the filled states can be too high.", "The f shell of Ac is empty in the free atom, so its count is mixed in from other states, and its weight in the filled states depends much on the projection.", "These states are calculated without spin–orbit coupling, which would split Ce 4f.", "The remaining notes are on the crystal's structure and ground state.", "In our tests on oxides, the gap in r²SCAN with a U missed measured ones by 0.5 eV on average, and was about as often too wide as too narrow.", "r²SCAN+U can choose the wrong magnetic order, or give one to a crystal that really has none."], "caution": "The crystal's structure or ground state is in some doubt; see the notes after the results.", "values": {"filled_shells": {"Ce 5d": {"electrons_per_atom": 1.4, "centre_eV": -3.16, "lower_mark_eV": -4.4, "upper_mark_eV": -1.8}, "Ce 4f": {"electrons_per_atom": 0.9, "centre_eV": -1.69, "lower_mark_eV": -3.1, "upper_mark_eV": -0.4}, "Co 3d": {"electrons_per_atom": 7.1, "centre_eV": -2.58, "lower_mark_eV": -4.7, "upper_mark_eV": -0.3}, "Ac 6d": {"electrons_per_atom": 1.1, "centre_eV": -2.88, "lower_mark_eV": -4.1, "upper_mark_eV": -1.6}, "Ac 5f": {"electrons_per_atom": 0.4, "centre_eV": -2.37, "lower_mark_eV": -3.9, "upper_mark_eV": -1.2}, "O 2p": {"electrons_per_atom": 4.8, "centre_eV": -2.39, "lower_mark_eV": -4.0, "upper_mark_eV": -1.1}}, "shares_within_0.3_eV_of_the_valence_band_top_percent": {"Co 3d": 51, "O 2p": 39, "Ce 4f": 4, "Ac 6d": 1, "Ac 5f": 1, "Ce 5d": 1, "the rest": 3}, "shares_within_0.3_eV_of_the_conduction_band_bottom_percent": {"Ce 4f": 98, "O 2p": 1, "Ac 6d": 1}, "shares_of_the_highest_filled_state_percent": {"O 2p": 52, "Co 3d": 36, "Ce 4f": 6, "Ac 6d": 1, "Ac 5f": 1, "the rest": 5}, "shares_of_the_lowest_empty_state_percent": {"Ce 4f": 97, "Ac 6d": 2}}, "structure": {"cell": {"a": 5.912, "b": 6.034, "c": 10.245, "beta": 124.55}, "sites": [["Ce", "2a", 0, 0, 0], ["Co", "2d", 0.5, 0, 0.5], ["Ac", "4e", 0.2648, 0.0478, 0.7514], ["O", "4e", 0.1558, 0.0342, 0.2553], ["O", "4e", 0.2661, 0.7012, 0.0549], ["O", "4e", 0.3536, 0.2078, 0.0516]], "relaxed_in": "r²SCAN+U (U = 1 eV on Ce and 2.3 eV on Co)", "starting_structure": "a calculated one from the Alexandria database"}, "ground_state": {"method": "r²SCAN+U", "program": "dft", "energy_above_hull_meV_per_atom": 62, "magnetic_order": "antiferromagnetic", "kind_of_order_is_decided_in_this_method": false}, "notes_on_the_results": {"notes": ["The remaining notes are on the crystal's structure and ground state.", "The magnetic order is undecided, since the lowest states are too close to rank with confidence.", "The electrons with a U may settle in several states, and this is the lowest that a search found in this cell."]}, "run_times": {"this_property": ["r²SCAN+U single point with density of states (20 atoms, 60 k-points, 630-point k-mesh for the density of states, spin-polarised): 3.2 min on 16 vCPUs (Intel Xeon)."]}}